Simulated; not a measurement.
{"formula": "Cs3CdI5", "space_group": "Pnma", "property": "band gap", "method": {"name": "HSE06, without phonons or spin–orbit coupling, but for the values that name the coupling", "program": "dft", "known_error": "In our tests on 31 oxides and halides of Zn, Cd, Ga, In, Ge, Sn or Sb, HSE06's gap was nearly always narrower than the measured one, by 0.55 eV on average."}, "notes": ["The change that spin–orbit coupling makes to the gap is from HSE06 made self-consistent with it.", "HSE06's band edges weren't searched for again with the coupling, so its gap with that may really be narrower."], "caution": "The crystal's structure or ground state is in some doubt; see the notes after the results.", "values": {"band_gap_eV": 3.9, "gap_type": "direct", "valence_top_at": "Γ", "conduction_bottom_at": "Γ", "least_direct_gap_eV": 3.9, "band_gap_with_spin_orbit_eV": 3.63, "least_direct_gap_with_spin_orbit_eV": 3.63}, "structure": {"cell": {"a": 9.924, "b": 11.838, "c": 14.641}, "sites": [["Cs", "4c", 0.0735, 0.25, 0.0513], ["Cs", "8d", 0.074, 0.0135, 0.3283], ["Cd", "4c", 0.1897, 0.25, 0.6068], ["I", "4c", 0.1294, 0.25, 0.7925], ["I", "4c", 0.3156, 0.25, 0.2647], ["I", "4c", 0.4524, 0.25, 0.9963], ["I", "8d", 0.1885, 0.5473, 0.0609]], "relaxed_in": "r²SCAN+rVV10", "starting_structure": "a calculated one from the Materials Project"}, "ground_state": {"method": "r²SCAN+rVV10", "program": "dft", "energy_above_hull_meV_per_atom": 0, "band_gap_eV": 3.36, "band_gap_with_spin_orbit_eV": 3.13, "magnetic_order": "none"}, "notes_on_the_results": {"notes": ["The remaining notes are on the crystal's structure and ground state.", "The ground state's band edges weren't searched for again with spin–orbit coupling, so its gap with that may be too wide."]}, "run_times": {"this_property": ["HSE06 single point (36 atoms, 4 k-points): 43 s on 32 vCPUs (Intel Xeon).", "HSE06+SOC single point (36 atoms, 4 k-points): 6.5 min on 32 vCPUs (Intel Xeon).", "Together these used 3.9 vCPU-hours."]}}